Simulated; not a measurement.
{"formula": "La4Cd3Tl", "space_group": "R-3m", "property": "Bader charges", "method": {"name": "r²SCAN, with Bader's analysis of the density", "program": "our DFT code", "known_error": "In our tests on over 100 crystals, our DFT code's and VASP's mean charges of an element differed by 0.01 e in the median, and by about 0.3 e at most, in perchlorates, where our DFT code's match a calculation with all the electrons."}, "notes": ["Sites are numbered by element in the order of the structure's list, and are given only where an element's atoms differ by 0.05 e or more.", "A Bader charge is not an oxidation state: in a salt it's usually smaller, and in an alloy it also counts how the atoms share the space.", "Our own script averages the atoms' charges, and gives any maximum of the density on a bond between two like atoms of a non-metal or metalloid to those atoms.", "Electrons between the atoms, as in an electride, count as an atom's unless the density has a maximum there.", "The values leave out spin–orbit coupling."], "caution": "The crystal's structure or ground state is in some doubt; see the notes after the results.", "structure": {"cell": {"a": 5.578, "c": 27.349}, "sites": [["La", "6c", 0, 0, 0.1247], ["La", "6c", 0, 0, 0.3748], ["Cd", "3a", 0, 0, 0], ["Cd", "6c", 0, 0, 0.2518], ["Tl", "3b", 0, 0, 0.5]], "relaxed_in": "r²SCAN", "starting_structure": "a calculated one from the Alexandria database"}, "values": {"mean_charges_e": {"La": 1.18, "Cd": -1.1, "Tl": -1.43}, "charges_of_unlike_sites_e": {"Cd1": -1.18, "Cd2": -1.06}, "mean_basin_volumes_Å3": {"La": 27.0, "Cd": 33.3, "Tl": 37.7}}, "ground_state": {"method": "r²SCAN", "program": "our DFT code", "energy_above_hull_meV_per_atom": 6, "magnetic_order": "ferromagnetic"}, "notes_on_the_results": {"notes": ["The remaining notes are on the crystal's structure and ground state.", "DFT often gives a metal weak moments that the real one lacks, so this one's may not be real."]}, "run_times": {"this_property": ["Our DFT code, r²SCAN single point with Bader charges (8 atoms, 392 k-points, spin-polarised): 33 s on 16 vCPUs (Intel Xeon)."]}}